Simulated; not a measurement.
{"material": "amorphous SiO₂/largely crystalline HfO₂ with an oxide layer of 50% Eu and 50% Lu, at 10.9×10¹⁴ cations/cm²", "family": "thinner and thicker dipole layers between amorphous silica and largely crystalline hafnia", "design": {"dopant": "Eu", "codopant": "Lu", "share": 50, "cations": 12}, "added_cations_1e14_per_cm2": {"Eu": 5.44, "Lu": 5.44}, "method": "Learned potentials made this structure. NEP89 quenched the two films, and PET-MAD relaxed them, and then, with every mass set to 25 u, melted the middle of the stack at 5000 K, held it at 3200 K for 4.5 ps, cooled it to 1400 K in 9 ps and then to 100 K, and relaxed it. r²SCAN in VASP at 420 eV (PAW, Γ point, dipole correction) then relaxed it for up to 12 steps, towards 0.12 eV/Å. Atoms tagged 0 stayed where the potentials put them, and those tagged 2 moved as one body. A threshold shift is the vacuum step of a blank, which is the same stack with a layer of HfO₂, less this stack's. The learned potential is poor for open 4f shells, so it melted Y in place of Eu, and only the DFT relaxation tells the two apart. There Eu is trivalent, with its 4f electrons held in the core, so their levels are left out of the gap. Our DFT code has no PAW file of Eu, Gd or Yb with 4f in the core, so VASP calculated these cells. The undoped ones are our DFT code's. The blank's layer has as many cations as this one. What HSE06 adds to the blank is taken from a blank with eight. No cell was tested for whether bonds still join the silica to the hafnia.", "check_against_measurements": "At this dose the method failed its check. With La, Al and Y, mean shifts from the blank were 0.37 V off, where predicting no shift gives 0.29, though the three came out in the measured order. From the stack with no layer, which wasn't the check's zero, they were 0.20 V off. The measured values were interpolated or scaled from other doses, and the other elements and quantities are unchecked at this one. No measured shift was compared for Eu. No measured shift was compared for Lu.", "limits": "There is no silicon channel, gate metal or fixed charge, and the layer was put at the interface by hand. The potentials have no explicit long-range electrostatics. PET-MAD's energies favour large dipoles more than r²SCAN's do, so it probably exaggerates differences between layers. The slab's free faces can set its gap. The melt's height is fixed by an assumed volume for each oxide, which the added thickness mostly repeats.", "note": "This is one small glass. Its step scatters from glass to glass by 0.6 to 1.2 V, depending on the layer, so only the mean of many is a prediction. A state's shares are of its weight inside VASP's PAW spheres, and another division would give other shares.", "zero_of_the_shifts": "The blank only adds HfO₂ to HfO₂, which should shift nothing, yet its vacuum step lies 0.41 ± 0.05 V from that of the stack with no layer, for an unknown cause. So the zero of these shifts is unsure by about that much, and those from the blank were mostly more negative than the measured ones.", "threshold_shift_of_all_cells_V": {"mean": -0.545, "standard_error": 0.083, "cells": 128, "mean_from_the_stack_with_no_layer": -0.135}, "r2SCAN": {"vacuum_step_hafnia_less_silica_eV": -1.08, "slab_gap_eV": 3.492, "highest_filled_state_shares": {"O": 0.93, "Si": 0.01, "Hf": 0.0, "Lu": 0.02, "Eu": 0.04}, "lowest_empty_state_shares": {"O": 0.25, "Si": 0.0, "Hf": 0.75, "Lu": 0.0, "Eu": 0.0}, "threshold_shift_V": -0.724, "largest_force_left_eV_per_angstrom": 0.264, "dopants": {"Eu": {"effective_coordination_number": 5.85, "oxygen_bond_angstrom": 2.33, "share_of_its_oxygens_on_Si": 0.42, "share_of_its_oxygens_on_Hf": 0.58}, "Lu": {"effective_coordination_number": 4.68, "oxygen_bond_angstrom": 2.146, "share_of_its_oxygens_on_Si": 0.38, "share_of_its_oxygens_on_Hf": 0.62}}, "Si_O_Si_bridges": 40, "oxygens_on_one_Si": 16, "O_O_bonds": 0}, "structure_from_the_learned_potentials": {"cell_angstrom": [10.5, 10.5, 30.0], "elements": "O O Si O O O O Si O O O Si O O O Si O Si Si O O O O O O O Si O Si Si O O O Si O O Si O Si O Si O O O O Si O O Si O Si O O O O Si O O Si O O Si Si O O Si Si O Si Si O O O O Hf O O O O O O O O O Hf Hf O Hf Hf O O Hf O Hf O O O Hf O Hf Hf O O O O O O Hf Hf O O O Hf Hf O O Hf O Hf O O Hf O O O Hf O O O O Hf Hf O Hf O O O Hf O O O O Hf Hf O Lu Lu O O Eu O O O Lu Eu O O O O O O O O Lu O O Eu Eu O Eu Lu Lu O Eu", "tags": "100010011000011001001011001001101010111110011001111100111000010011110011221211122212221211122112112121212221221112121211222212211112221121112121111111111111111111111111111111", "positions_angstrom": [[6.372, 9.021, 9.681], [10.329, 9.98, 5.304], [3.38, 1.358, 6.007], [6.757, 5.049, 8.201], [0.782, 9.398, 9.813], [6.169, 8.656, 5.504], [4.841, 9.188, 7.686], [4.921, 10.323, 12.111], [1.841, 3.558, 11.71], [3.032, 5.545, 5.079], [8.821, 7.913, 5.38], [7.364, 7.682, 6.047], [7.902, 3.769, 6.232], [7.989, 7.336, 10.445], [3.309, 1.953, 10.223], [0.332, 0.782, 6.122], [10.494, 8.426, 7.412], [4.298, 2.067, 8.942], [10.331, 9.633, 8.502], [9.469, 2.91, 8.228], [9.486, 3.843, 10.759], [4.723, 3.605, 8.828], [5.192, 5.783, 10.286], [5.52, 0.996, 9.002], [10.488, 4.592, 6.524], [1.016, 7.548, 5.113], [10.358, 3.335, 9.466], [3.54, 8.05, 5.741], [9.413, 3.357, 6.668], [9.293, 7.185, 14.63], [1.53, 0.198, 14.618], [0.295, 0.471, 7.726], [1.179, 8.978, 12.543], [10.304, 8.426, 5.782], [4.523, 9.02, 13.024], [1.853, 0.997, 5.687], [1.197, 8.296, 10.957], [0.094, 7.124, 11.066], [1.929, 2.061, 11.004], [7.946, 2.754, 12.714], [0.813, 10.491, 13.134], [9.912, 2.078, 5.8], [6.963, 6.157, 5.744], [6.829, 3.705, 10.429], [0.82, 4.588, 9.015], [3.625, 4.202, 5.845], [1.872, 6.428, 7.244], [2.634, 7.687, 10.739], [7.712, 8.358, 9.174], [4.285, 9.966, 10.583], [5.84, 4.605, 9.471], [8.17, 6.512, 19.568], [3.558, 1.579, 7.614], [3.666, 2.724, 5.156], [1.985, 5.742, 12.848], [5.158, 9.906, 9.181], [1.629, 0.996, 12.147], [4.324, 0.111, 5.54], [2.386, 6.914, 5.761], [5.187, 4.408, 6.213], [7.48, 7.823, 7.647], [7.689, 6.944, 12.003], [4.714, 9.126, 6.085], [2.556, 3.998, 7.069], [8.167, 5.349, 12.137], [7.959, 3.794, 11.541], [2.584, 4.229, 13.01], [9.759, 0.254, 13.24], [6.7, 4.818, 6.59], [1.29, 4.928, 7.48], [8.622, 7.614, 13.197], [8.82, 9.54, 9.059], [6.407, 5.777, 24.857], [1.157, 8.531, 23.096], [1.911, 2.232, 18.657], [1.149, 5.804, 22.905], [10.237, 8.367, 15.183], [8.691, 0.374, 16.763], [0.232, 2.224, 17.443], [4.661, 8.533, 23.084], [4.66, 0.558, 22.899], [6.408, 0.527, 24.852], [0.945, 1.922, 20.382], [2.905, 5.779, 24.85], [9.91, 9.651, 23.394], [8.156, 1.814, 24.489], [4.804, 4.314, 18.732], [8.156, 7.063, 24.486], [3.546, 9.455, 17.542], [5.082, 6.898, 20.105], [2.954, 4.538, 21.281], [4.657, 1.816, 24.483], [4.656, 3.282, 23.094], [4.564, 0.256, 20.673], [6.664, 1.563, 17.774], [9.907, 8.216, 24.921], [3.901, 1.772, 19.449], [8.658, 2.225, 17.59], [6.405, 8.218, 24.908], [4.739, 5.103, 20.522], [4.657, 7.068, 24.478], [3.852, 7.039, 14.225], [6.405, 2.968, 24.918], [8.688, 2.315, 19.756], [1.153, 3.279, 23.093], [9.904, 5.774, 24.857], [8.163, 8.528, 23.096], [8.994, 7.256, 17.86], [9.902, 4.398, 23.386], [9.904, 2.966, 24.914], [7.733, 4.155, 18.136], [9.827, 4.297, 21.188], [8.123, 4.521, 20.059], [2.904, 4.399, 23.386], [9.962, 10.025, 21.074], [2.91, 8.218, 24.907], [5.595, 8.05, 14.539], [9.91, 0.526, 24.865], [9.779, 1.456, 21.186], [2.951, 2.782, 16.926], [2.904, 2.967, 24.913], [2.91, 9.651, 23.382], [8.163, 0.552, 22.908], [4.658, 5.803, 22.901], [10.246, 5.759, 17.408], [1.155, 1.815, 24.485], [2.912, 0.527, 24.85], [6.818, 9.834, 14.912], [0.952, 6.884, 20.139], [6.277, 9.826, 21.268], [4.891, 2.611, 17.672], [6.407, 4.4, 23.388], [8.153, 3.275, 23.094], [1.154, 7.065, 24.485], [5.145, 9.794, 18.94], [1.894, 0.18, 18.14], [8.154, 5.802, 22.904], [1.131, 5.07, 20.704], [2.958, 9.807, 21.205], [1.584, 4.353, 18.899], [1.152, 0.556, 22.904], [5.087, 8.634, 16.443], [6.414, 9.651, 23.383], [6.586, 10.157, 16.891], [8.323, 6.799, 15.882], [6.543, 8.274, 19.87], [4.161, 5.116, 15.222], [7.487, 8.673, 17.974], [6.497, 4.337, 21.156], [1.712, 6.709, 17.901], [4.529, 0.676, 16.566], [6.523, 10.499, 12.016], [10.272, 5.905, 14.257], [7.302, 4.751, 16.099], [3.359, 1.497, 14.798], [2.206, 5.709, 16.003], [8.9, 3.358, 15.897], [5.494, 3.549, 15.974], [5.957, 6.169, 15.292], [2.095, 3.416, 14.34], [10.488, 8.502, 18.175], [2.175, 8.537, 16.364], [0.708, 2.074, 9.954], [0.015, 5.422, 12.059], [4.312, 1.082, 12.972], [2.868, 8.219, 18.911], [0.311, 10.091, 16.546], [0.579, 4.131, 16.093], [4.158, 4.462, 13.125], [1.767, 7.45, 14.504], [7.77, 0.739, 13.408], [1.235, 9.049, 20.098], [6.242, 7.166, 12.613], [4.15, 6.773, 11.869]]}, "structure_after_r2SCAN": {"cell_angstrom": [10.5, 10.5, 30.0], "elements": "O O Si O O O O Si O O O Si O O O Si O Si Si O O O O O O O Si O Si Si O O O Si O O Si O Si O Si O O O O Si O O Si O Si O O O O Si O O Si O O Si Si O O Si Si O Si Si O O O O Hf O O O O O O O O O Hf Hf O Hf Hf O O Hf O Hf O O O Hf O Hf Hf O O O O O O Hf Hf O O O Hf Hf O O Hf O Hf O O Hf O O O Hf O O O O Hf Hf O Hf O O O Hf O O O O Hf Hf O Lu Lu O O Eu O O O Lu Eu O O O O O O O O Lu O O Eu Eu O Eu Lu Lu O Eu", "tags": "100010011000011001001011001001101010111110011001111100111000010011110011221211122212221211122112112121212221221112121211222212211112221121112121111111111111111111111111111111", "positions_angstrom": [[6.385, 8.949, 9.663], [10.329, 9.98, 5.304], [3.38, 1.358, 6.007], [6.757, 5.049, 8.201], [0.743, 9.469, 9.818], [6.169, 8.656, 5.504], [4.841, 9.188, 7.686], [5.125, 10.473, 12.027], [1.97, 3.604, 11.525], [3.032, 5.545, 5.079], [8.821, 7.913, 5.38], [7.364, 7.682, 6.047], [7.902, 3.769, 6.232], [8.162, 7.351, 10.34], [3.365, 1.87, 10.146], [0.332, 0.782, 6.122], [10.494, 8.426, 7.412], [4.361, 2.051, 8.902], [10.331, 9.633, 8.502], [9.469, 2.91, 8.228], [9.51, 3.826, 10.764], [4.723, 3.605, 8.828], [5.198, 5.865, 10.132], [5.585, 0.976, 8.954], [10.488, 4.592, 6.524], [1.016, 7.548, 5.113], [10.365, 3.321, 9.463], [3.54, 8.05, 5.741], [9.413, 3.357, 6.668], [9.503, 7.223, 14.492], [1.657, 0.157, 14.475], [0.295, 0.471, 7.726], [1.335, 8.998, 12.409], [10.304, 8.426, 5.782], [4.652, 9.336, 13.124], [1.853, 0.997, 5.687], [1.25, 8.312, 10.842], [0.177, 7.126, 11.02], [2.005, 2.07, 10.911], [7.977, 2.866, 12.755], [0.947, 10.5, 13.001], [9.912, 2.078, 5.8], [6.963, 6.157, 5.744], [6.835, 3.783, 10.472], [0.817, 4.585, 9.016], [3.625, 4.202, 5.845], [1.872, 6.428, 7.244], [2.661, 7.766, 10.424], [7.756, 8.377, 9.138], [4.391, 9.939, 10.594], [5.845, 4.614, 9.457], [8.546, 6.572, 19.285], [3.558, 1.579, 7.614], [3.666, 2.724, 5.156], [2.192, 5.792, 12.611], [5.211, 9.887, 9.156], [1.816, 1.048, 12.112], [4.324, 0.111, 5.54], [2.386, 6.914, 5.761], [5.187, 4.408, 6.213], [7.48, 7.823, 7.647], [7.872, 7.053, 11.913], [4.714, 9.126, 6.085], [2.556, 3.998, 7.069], [8.269, 5.441, 12.105], [7.998, 3.886, 11.555], [2.84, 4.289, 12.745], [9.9, 0.302, 13.017], [6.7, 4.818, 6.59], [1.29, 4.928, 7.48], [8.767, 7.732, 13.125], [8.8, 9.61, 9.0], [6.795, 5.861, 24.497], [1.544, 8.615, 22.736], [2.252, 2.152, 18.457], [1.536, 5.887, 22.545], [10.412, 8.37, 15.172], [8.908, 0.432, 16.527], [0.508, 2.06, 17.3], [5.048, 8.617, 22.725], [5.047, 0.642, 22.54], [6.795, 0.611, 24.492], [1.258, 2.264, 20.178], [3.292, 5.862, 24.491], [10.297, 9.735, 23.034], [8.543, 1.898, 24.129], [5.066, 4.354, 18.429], [8.543, 7.147, 24.127], [3.898, 9.469, 17.359], [5.524, 6.933, 19.761], [3.347, 4.543, 20.934], [5.044, 1.9, 24.123], [5.043, 3.365, 22.734], [4.961, 0.315, 20.374], [6.933, 1.646, 17.529], [10.294, 8.3, 24.561], [4.243, 1.799, 19.17], [8.928, 2.264, 17.351], [6.792, 8.302, 24.548], [5.111, 5.163, 20.204], [5.044, 7.152, 24.118], [4.134, 7.108, 14.0], [6.792, 3.052, 24.558], [9.005, 2.368, 19.479], [1.54, 3.363, 22.734], [10.292, 5.858, 24.497], [8.55, 8.612, 22.736], [9.376, 7.291, 17.595], [10.29, 4.482, 23.027], [10.291, 3.05, 24.554], [8.039, 4.222, 17.832], [10.126, 4.367, 20.873], [8.462, 4.603, 19.734], [3.291, 4.483, 23.027], [10.395, 10.147, 20.72], [3.298, 8.301, 24.548], [5.848, 8.122, 14.373], [10.298, 0.609, 24.506], [10.11, 1.548, 20.892], [3.184, 2.72, 16.681], [3.292, 3.051, 24.554], [3.297, 9.734, 23.023], [8.55, 0.636, 22.549], [5.046, 5.887, 22.541], [10.603, 5.807, 17.15], [1.543, 1.898, 24.126], [3.299, 0.61, 24.49], [7.055, 9.9, 14.729], [1.401, 6.739, 19.902], [6.685, 9.888, 20.946], [5.164, 2.654, 17.368], [6.794, 4.483, 23.028], [8.541, 3.358, 22.734], [1.541, 7.149, 24.125], [5.562, 9.843, 18.66], [2.248, 0.144, 18.079], [8.542, 5.886, 22.545], [1.497, 4.881, 20.34], [3.35, 9.886, 20.894], [1.893, 4.309, 18.478], [1.54, 0.64, 22.545], [5.429, 8.616, 16.293], [6.801, 9.734, 23.023], [6.884, 10.206, 16.721], [8.566, 6.732, 15.725], [6.957, 8.321, 19.576], [4.494, 5.148, 14.852], [7.893, 8.734, 17.718], [6.85, 4.38, 20.822], [2.143, 6.68, 17.685], [4.822, 0.683, 16.352], [6.729, 10.536, 11.865], [10.497, 5.999, 14.02], [7.615, 4.726, 15.758], [3.574, 1.416, 14.537], [2.596, 5.705, 15.723], [9.255, 3.358, 15.682], [5.768, 3.586, 15.683], [6.28, 6.188, 14.955], [2.43, 3.454, 14.091], [10.868, 8.487, 18.085], [2.526, 8.593, 16.193], [0.726, 2.058, 9.935], [0.203, 5.399, 11.945], [4.621, 1.38, 12.671], [3.274, 8.241, 18.742], [0.577, 10.163, 16.495], [1.026, 4.042, 15.996], [4.41, 4.561, 12.778], [2.004, 7.505, 14.329], [7.937, 0.791, 13.279], [1.638, 8.91, 19.933], [6.408, 7.429, 12.4], [4.276, 7.045, 11.633]]}, "run_times": ["melt and quench of 2 cells with the learned potential PET-MAD, 64 runs (174 atoms): 2,977 to 5,186 s each on 4 vCPUs (AMD EPYC, Intel Xeon).", "r²SCAN relaxation in VASP, 128 runs (174 atoms): 2,202 to 7,858 s each on 16 vCPUs (AMD EPYC, Intel Xeon).", "HSE06 single point in VASP, 4 runs (174 atoms): 1,638 to 2,605 s each on 16 vCPUs (AMD EPYC, Intel Xeon)."]}